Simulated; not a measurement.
{"formula": "Ba2TiOF6", "space_group": "Cc", "property": "infrared spectrum", "method": {"name": "r²SCAN, from the harmonic vibrations at Γ and the Born charges", "program": "dft", "known_error": "In our tests of r²SCAN on 200 measured infrared and Raman lines of 41 crystals, half of the frequencies were within 1.6% and nine in ten within 7%, soft ones worst, but no intensity was compared with a measurement."}, "notes": ["By symmetry, the optical modes are 28A′ + 29A″, seen in both Raman and infrared spectra.", "Only a few kinds of bond are examined in naming a mode's motion, so it may also stretch others.", "The lines are at their harmonic, transverse frequencies. Stability away from Γ wasn't calculated. Intensities are areas, averaged over directions and for a mole of the formula as it's written. A relative one has the largest as 100. Brackets give the direction of the field that is absorbed. Only the main shares of the kinetic energy are given.", "The remaining notes are on the crystal's structure and ground state.", "In a wide-gap oxide of Ti, V, Nb, Ta, Mo or W, the gap in r²SCAN is typically 0 to 15% below the measured edge of absorption, by our tests."], "structure": {"cell": {"a": 11.411, "b": 9.306, "c": 7.224, "beta": 126.73}, "sites": [["Ba", "4a", 0, 0.1203, 0], ["Ba", "4a", 0.2027, 0.3265, 0.655], ["Ti", "4a", 0.3767, 0.0063, 0.569], ["O", "4a", 0.3723, 0.0632, 0.7934], ["F", "4a", 0.0018, 0.1456, 0.3719], ["F", "4a", 0.0584, 0.4053, 0.1771], ["F", "4a", 0.1872, 0.0863, 0.8903], ["F", "4a", 0.2814, 0.1823, 0.3906], ["F", "4a", 0.3165, 0.4585, 0.0477], ["F", "4a", 0.4769, 0.1687, 0.209]], "relaxed_in": "r²SCAN", "starting_structure": "a measured one from the Crystallography Open Database"}, "values": {"infrared_active_lines": 57, "strongest_line_cm-1": 660, "its_intensity_km_per_mol": 1642, "total_intensity_km_per_mol": 5069, "highest_polar_longitudinal_frequency_cm-1": 912, "lines": [{"frequency_cm-1": 66, "symmetry": "A″ (∥ b)", "relative_intensity": 0, "raman_active": true, "kinetic_energy": "Ba 80%"}, {"frequency_cm-1": 70, "symmetry": "A′ (⊥ b)", "relative_intensity": 1, "raman_active": true, "kinetic_energy": "Ba 93%"}, {"frequency_cm-1": 81, "symmetry": "A′ (⊥ b)", "relative_intensity": 3, "raman_active": true, "kinetic_energy": "F 43%, Ba 36%"}, {"frequency_cm-1": 82, "symmetry": "A″ (∥ b)", "relative_intensity": 0, "raman_active": true, "kinetic_energy": "Ba 78%"}, {"frequency_cm-1": 91, "symmetry": "A″ (∥ b)", "relative_intensity": 0, "raman_active": true, "kinetic_energy": "Ba 94%"}, {"frequency_cm-1": 94, "symmetry": "A′ (⊥ b)", "relative_intensity": 0, "raman_active": true, "kinetic_energy": "Ba 76%"}, {"frequency_cm-1": 96, "symmetry": "A′ (⊥ b)", "relative_intensity": 1, "raman_active": true, "kinetic_energy": "Ba 90%"}, {"frequency_cm-1": 100, "symmetry": "A″ (∥ b)", "relative_intensity": 0, "raman_active": true, "kinetic_energy": "Ba 47%, F 36%, O 16%"}, {"frequency_cm-1": 105, "symmetry": "A″ (∥ b)", "relative_intensity": 1, "raman_active": true, "kinetic_energy": "F 80%, Ba 15%"}, {"frequency_cm-1": 111, "symmetry": "A″ (∥ b)", "relative_intensity": 9, "raman_active": true, "kinetic_energy": "F 48%, Ba 35%"}, {"frequency_cm-1": 113, "symmetry": "A′ (⊥ b)", "relative_intensity": 5, "raman_active": true, "kinetic_energy": "Ba 34%, F 31%, Ti 21%"}, {"frequency_cm-1": 120, "symmetry": "A″ (∥ b)", "relative_intensity": 0, "raman_active": true, "kinetic_energy": "Ba 68%, F 21%"}, {"frequency_cm-1": 130, "symmetry": "A′ (⊥ b)", "relative_intensity": 0, "raman_active": true, "kinetic_energy": "Ba 89%"}, {"frequency_cm-1": 136, "symmetry": "A′ (⊥ b)", "relative_intensity": 1, "raman_active": true, "kinetic_energy": "F 73%"}, {"frequency_cm-1": 138, "symmetry": "A″ (∥ b)", "relative_intensity": 2, "raman_active": true, "kinetic_energy": "Ba 77%, F 17%"}, {"frequency_cm-1": 139, "symmetry": "A′ (⊥ b)", "relative_intensity": 2, "raman_active": true, "kinetic_energy": "F 79%"}, {"frequency_cm-1": 147, "symmetry": "A′ (⊥ b)", "relative_intensity": 4, "raman_active": true, "kinetic_energy": "F 83%"}, {"frequency_cm-1": 148, "symmetry": "A″ (∥ b)", "relative_intensity": 0, "raman_active": true, "kinetic_energy": "F 89%"}, {"frequency_cm-1": 153, "symmetry": "A″ (∥ b)", "relative_intensity": 0, "raman_active": true, "kinetic_energy": "F 81%"}, {"frequency_cm-1": 163, "symmetry": "A′ (⊥ b)", "relative_intensity": 5, "raman_active": true, "kinetic_energy": "F 70%, O 22%"}, {"frequency_cm-1": 165, "symmetry": "A″ (∥ b)", "relative_intensity": 0, "raman_active": true, "kinetic_energy": "F 81%"}, {"frequency_cm-1": 167, "symmetry": "A′ (⊥ b)", "relative_intensity": 2, "raman_active": true, "kinetic_energy": "F 87%"}, {"frequency_cm-1": 187, "symmetry": "A″ (∥ b)", "relative_intensity": 0, "raman_active": true, "kinetic_energy": "F 79%"}, {"frequency_cm-1": 187, "symmetry": "A′ (⊥ b)", "relative_intensity": 9, "raman_active": true, "kinetic_energy": "F 88%"}, {"frequency_cm-1": 201, "symmetry": "A′ (⊥ b)", "relative_intensity": 13, "raman_active": true, "kinetic_energy": "F 89%"}, {"frequency_cm-1": 201, "symmetry": "A″ (∥ b)", "relative_intensity": 0, "raman_active": true, "kinetic_energy": "F 89%"}, {"frequency_cm-1": 205, "symmetry": "A″ (∥ b)", "relative_intensity": 5, "raman_active": true, "kinetic_energy": "F 88%"}, {"frequency_cm-1": 208, "symmetry": "A′ (⊥ b)", "relative_intensity": 1, "raman_active": true, "kinetic_energy": "F 95%"}, {"frequency_cm-1": 214, "symmetry": "A′ (⊥ b)", "relative_intensity": 2, "raman_active": true, "kinetic_energy": "F 90%"}, {"frequency_cm-1": 214, "symmetry": "A″ (∥ b)", "relative_intensity": 0, "raman_active": true, "kinetic_energy": "F 95%"}, {"frequency_cm-1": 221, "symmetry": "A″ (∥ b)", "relative_intensity": 8, "raman_active": true, "kinetic_energy": "F 91%"}, {"frequency_cm-1": 228, "symmetry": "A′ (⊥ b)", "relative_intensity": 3, "raman_active": true, "kinetic_energy": "F 91%"}, {"frequency_cm-1": 229, "symmetry": "A″ (∥ b)", "relative_intensity": 0, "raman_active": true, "kinetic_energy": "F 94%"}, {"frequency_cm-1": 231, "symmetry": "A′ (⊥ b)", "relative_intensity": 1, "raman_active": true, "kinetic_energy": "F 89%"}, {"frequency_cm-1": 245, "symmetry": "A′ (⊥ b)", "relative_intensity": 6, "raman_active": true, "kinetic_energy": "F 78%, Ti 20%"}, {"frequency_cm-1": 251, "symmetry": "A″ (∥ b)", "relative_intensity": 1, "raman_active": true, "kinetic_energy": "F 89%"}, {"frequency_cm-1": 272, "symmetry": "A″ (∥ b)", "relative_intensity": 0, "raman_active": true, "kinetic_energy": "F 78%, Ti 20%"}, {"frequency_cm-1": 279, "symmetry": "A′ (⊥ b)", "relative_intensity": 22, "raman_active": true, "kinetic_energy": "F 72%, Ti 26%"}, {"frequency_cm-1": 289, "symmetry": "A′ (⊥ b)", "relative_intensity": 3, "raman_active": true, "kinetic_energy": "F 90%"}, {"frequency_cm-1": 298, "symmetry": "A″ (∥ b)", "relative_intensity": 0, "raman_active": true, "kinetic_energy": "F 89%"}, {"frequency_cm-1": 323, "symmetry": "A′ (⊥ b)", "relative_intensity": 4, "raman_active": true, "kinetic_energy": "F 88%"}, {"frequency_cm-1": 324, "symmetry": "A″ (∥ b)", "relative_intensity": 0, "raman_active": true, "kinetic_energy": "F 53%, O 28%, Ti 18%"}, {"frequency_cm-1": 337, "symmetry": "A″ (∥ b)", "relative_intensity": 0, "raman_active": true, "kinetic_energy": "F 88%"}, {"frequency_cm-1": 344, "symmetry": "A′ (⊥ b)", "relative_intensity": 1, "raman_active": true, "kinetic_energy": "F 44%, O 42%"}, {"frequency_cm-1": 372, "symmetry": "A″ (∥ b)", "relative_intensity": 0, "raman_active": true, "kinetic_energy": "F 52%, O 44%"}, {"frequency_cm-1": 383, "symmetry": "A′ (⊥ b)", "relative_intensity": 2, "raman_active": true, "kinetic_energy": "O 67%, F 30%"}, {"frequency_cm-1": 394, "symmetry": "A″ (∥ b)", "relative_intensity": 2, "raman_active": true, "kinetic_energy": "F 50%, O 38%"}, {"frequency_cm-1": 401, "symmetry": "A′ (⊥ b)", "relative_intensity": 0, "raman_active": true, "kinetic_energy": "F 93%"}, {"frequency_cm-1": 433, "symmetry": "A″ (∥ b)", "relative_intensity": 4, "raman_active": true, "kinetic_energy": "F 92%"}, {"frequency_cm-1": 483, "symmetry": "A′ (⊥ b)", "relative_intensity": 21, "raman_active": true, "kinetic_energy": "F 64%, Ti 35%"}, {"frequency_cm-1": 505, "symmetry": "A″ (∥ b)", "relative_intensity": 20, "raman_active": true, "kinetic_energy": "F 56%, Ti 43%"}, {"frequency_cm-1": 510, "symmetry": "A″ (∥ b)", "relative_intensity": 5, "raman_active": true, "kinetic_energy": "F 56%, Ti 40%"}, {"frequency_cm-1": 514, "symmetry": "A′ (⊥ b)", "relative_intensity": 14, "raman_active": true, "kinetic_energy": "F 59%, Ti 40%"}, {"frequency_cm-1": 539, "symmetry": "A′ (⊥ b)", "relative_intensity": 11, "raman_active": true, "kinetic_energy": "F 88%"}, {"frequency_cm-1": 546, "symmetry": "A″ (∥ b)", "relative_intensity": 7, "raman_active": true, "kinetic_energy": "F 53%, Ti 39%"}, {"frequency_cm-1": 660, "symmetry": "A′ (⊥ b)", "relative_intensity": 100, "raman_active": true, "kinetic_energy": "O 84%", "motion": "stretches Ti–O"}, {"frequency_cm-1": 910, "symmetry": "A″ (∥ b)", "relative_intensity": 1, "raman_active": true, "kinetic_energy": "O 82%, Ti 16%", "motion": "stretches Ti–O"}]}, "ground_state": {"method": "r²SCAN", "program": "dft", "energy_above_hull_meV_per_atom": 7, "magnetic_order": "none"}, "notes_on_the_results": {"notes": ["The Born charges, as means over directions and each element's atoms, are 2.70 for Ba, 4.72 for Ti, −2.38 for O and −1.29 for F. A line's dipole needn't follow from the mean Born charges, since their principal values run from 3.69 to 6.61 for Ti, from −4.86 to −1.00 for O and from −2.04 to −0.68 for F."]}, "run_times": {"this_property": ["r²SCAN DFPT Γ-point phonons, permittivity and Born charges with their ground state (20 atoms, 32 k-points, further k-points of its own for the field's response): 53 s on 16 vCPUs (AMD EPYC)."]}}